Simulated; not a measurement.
{"series": "Ions by the loss of SiMe3 from P(SiMe3)X2, in the gas", "what_changes": "the ligand X", "about": "These values are gathered from the members' own records, and the series may have further members that aren't given here. A pair of members is compared in the methods that have both. The methods disagree on it if two put it in opposite orders, each by more than any stated margin, and it's otherwise too close to tell if one is within that margin. Signs are counted likewise. A percentage is null where the mean size is within the margin. Agreement between methods doesn't show that they're right.", "quantities": [{"quantity": "the threshold at 0 K of dissociative attachment, with the electron on what is lost, in eV", "methods_and_checks": ["A threshold is the least energy that an electron has to bring for the parts at rest, with no barrier or resonance calculated, and a negative one means that the step gives out energy. Single points in PySCF, in a triple-zeta basis with diffuse functions (quadruple zeta for CCSD(T)), on ωB97X-D3(BJ) structures, with a shared spin–orbit shift and, unless the value is vertical, zero-point energy. A member may never have been made. Each ion has the lowest form that any start reached. Other isomers weren't searched for, and may lie lower. Thresholds of attachment aren't checked against measurements."], "members": [{"member": "e⁻ + PH2(SiMe3) → PH2 + SiMe3⁻ (X = H)", "ωB97M-V": 2.37, "PBE0-D3(BJ)": 2.42, "r²SCAN-D4": 2.33, "B2GP-PLYP-D3(BJ)": 2.39, "CCSD(T)": 2.3}, {"member": "e⁻ + PMe2(SiMe3) → PMe2 + SiMe3⁻ (X = Me)", "ωB97M-V": 2.21, "PBE0-D3(BJ)": 2.25, "r²SCAN-D4": 2.14, "B2GP-PLYP-D3(BJ)": 2.26, "CCSD(T)": 2.18}, {"member": "e⁻ + P(SiMe3)Cl2 → PCl2 + SiMe3⁻ (X = Cl)", "ωB97M-V": 2.06, "PBE0-D3(BJ)": 2.09, "r²SCAN-D4": 1.98, "B2GP-PLYP-D3(BJ)": 2.13, "CCSD(T)": 2.02}], "agreement": {"margin": 0.05, "all methods": {"on_each_member's_sign": {"agree": 3, "disagree": 0}, "on_each_pair's_order": {"agree": 3, "disagree": 0}}, "PBE0-D3(BJ) against ωB97M-V": {"on_each_member's_sign": {"agree": 3, "disagree": 0}, "on_each_pair's_order": {"agree": 3, "disagree": 0}, "mean_difference": 0.04, "mean_absolute_difference_as_percent_of_the_mean_size": 1.8, "mean_absolute_difference_in_changes_between_members_as_percent_of_their_mean_size": 6.5}, "r²SCAN-D4 against ωB97M-V": {"on_each_member's_sign": {"agree": 3, "disagree": 0}, "on_each_pair's_order": {"agree": 3, "disagree": 0}, "mean_difference": -0.0633, "mean_absolute_difference_as_percent_of_the_mean_size": 2.9, "mean_absolute_difference_in_changes_between_members_as_percent_of_their_mean_size": 12.9}, "B2GP-PLYP-D3(BJ) against ωB97M-V": {"on_each_member's_sign": {"agree": 3, "disagree": 0}, "on_each_pair's_order": {"agree": 3, "disagree": 0}, "mean_difference": 0.0467, "mean_absolute_difference_as_percent_of_the_mean_size": 2.1, "mean_absolute_difference_in_changes_between_members_as_percent_of_their_mean_size": 16.1}, "CCSD(T) against ωB97M-V": {"on_each_member's_sign": {"agree": 3, "disagree": 0}, "on_each_pair's_order": {"agree": 3, "disagree": 0}, "mean_difference": -0.0467, "mean_absolute_difference_as_percent_of_the_mean_size": 2.1, "mean_absolute_difference_in_changes_between_members_as_percent_of_their_mean_size": 12.9}}}, {"quantity": "the threshold at 0 K of dissociative ionisation, in eV", "methods_and_checks": ["A threshold is the least energy that an electron has to bring for the parts at rest, with no barrier or resonance calculated, and a negative one means that the step gives out energy. Single points in PySCF, in a triple-zeta basis with diffuse functions (quadruple zeta for CCSD(T)), on ωB97X-D3(BJ) structures, with a shared spin–orbit shift and, unless the value is vertical, zero-point energy. A member may never have been made. Each ion has the lowest form that any start reached. Other isomers weren't searched for, and may lie lower. The check that follows covers only the members that are marked as within it. On 16 measured thresholds of dissociative ionisation (of halomethanes, three hydrides and three carbonyls), ωB97M-V is off by a mean of 0.25 eV (2.1%), which passes the limit of 3% that was set beforehand, as do its trends."], "members": [{"member": "e⁻ + PH2(SiMe3) → PH2⁺ + SiMe3 + 2 e⁻ (X = H)", "ωB97M-V": 12.97, "PBE0-D3(BJ)": 13.13, "r²SCAN-D4": 13.17, "B2GP-PLYP-D3(BJ)": 12.96, "CCSD(T)": 13.0}, {"member": "e⁻ + PMe2(SiMe3) → PMe2⁺ + SiMe3 + 2 e⁻ (X = Me)", "ωB97M-V": 10.9, "PBE0-D3(BJ)": 10.94, "r²SCAN-D4": 10.86, "B2GP-PLYP-D3(BJ)": 10.95, "CCSD(T)": 11.04}, {"member": "e⁻ + P(SiMe3)Cl2 → PCl2⁺ + SiMe3 + 2 e⁻ (X = Cl)", "ωB97M-V": 11.48, "PBE0-D3(BJ)": 11.51, "r²SCAN-D4": 11.36, "B2GP-PLYP-D3(BJ)": 11.5, "CCSD(T)": 11.52}], "agreement": {"margin": 0.05, "all methods": {"on_each_member's_sign": {"agree": 3, "disagree": 0}, "on_each_pair's_order": {"agree": 3, "disagree": 0}}, "PBE0-D3(BJ) against ωB97M-V": {"on_each_member's_sign": {"agree": 3, "disagree": 0}, "on_each_pair's_order": {"agree": 3, "disagree": 0}, "mean_difference": 0.0767, "mean_absolute_difference_as_percent_of_the_mean_size": 0.7, "mean_absolute_difference_in_changes_between_members_as_percent_of_their_mean_size": 6.3}, "r²SCAN-D4 against ωB97M-V": {"on_each_member's_sign": {"agree": 3, "disagree": 0}, "on_each_pair's_order": {"agree": 3, "disagree": 0}, "mean_difference": 0.0133, "mean_absolute_difference_as_percent_of_the_mean_size": 1.0, "mean_absolute_difference_in_changes_between_members_as_percent_of_their_mean_size": 15.5}, "B2GP-PLYP-D3(BJ) against ωB97M-V": {"on_each_member's_sign": {"agree": 3, "disagree": 0}, "on_each_pair's_order": {"agree": 3, "disagree": 0}, "mean_difference": 0.02, "mean_absolute_difference_as_percent_of_the_mean_size": 0.2, "mean_absolute_difference_in_changes_between_members_as_percent_of_their_mean_size": 2.9}, "CCSD(T) against ωB97M-V": {"on_each_member's_sign": {"agree": 3, "disagree": 0}, "on_each_pair's_order": {"agree": 3, "disagree": 0}, "mean_difference": 0.07, "mean_absolute_difference_as_percent_of_the_mean_size": 0.6, "mean_absolute_difference_in_changes_between_members_as_percent_of_their_mean_size": 5.3}}}, {"quantity": "the threshold at 0 K of dissociative attachment, with the electron on what remains, in eV", "methods_and_checks": ["A threshold is the least energy that an electron has to bring for the parts at rest, with no barrier or resonance calculated, and a negative one means that the step gives out energy. Single points in PySCF, in a triple-zeta basis with diffuse functions (quadruple zeta for CCSD(T)), on ωB97X-D3(BJ) structures, with a shared spin–orbit shift and, unless the value is vertical, zero-point energy. A member may never have been made. Each ion has the lowest form that any start reached. Other isomers weren't searched for, and may lie lower. Thresholds of attachment aren't checked against measurements."], "members": [{"member": "e⁻ + PH2(SiMe3) → PH2⁻ + SiMe3 (X = H)", "ωB97M-V": 2.06, "PBE0-D3(BJ)": 1.99, "r²SCAN-D4": 1.89, "B2GP-PLYP-D3(BJ)": 2.06, "CCSD(T)": 2.0}, {"member": "e⁻ + PMe2(SiMe3) → PMe2⁻ + SiMe3 (X = Me)", "ωB97M-V": 2.53, "PBE0-D3(BJ)": 2.49, "r²SCAN-D4": 2.36, "B2GP-PLYP-D3(BJ)": 2.52, "CCSD(T)": 2.46}, {"member": "e⁻ + P(SiMe3)Cl2 → PCl2⁻ + SiMe3 (X = Cl)", "ωB97M-V": 1.36, "PBE0-D3(BJ)": 1.33, "r²SCAN-D4": 1.25, "B2GP-PLYP-D3(BJ)": 1.37, "CCSD(T)": 1.3}], "agreement": {"margin": 0.05, "all methods": {"on_each_member's_sign": {"agree": 3, "disagree": 0}, "on_each_pair's_order": {"agree": 3, "disagree": 0}}, "PBE0-D3(BJ) against ωB97M-V": {"on_each_member's_sign": {"agree": 3, "disagree": 0}, "on_each_pair's_order": {"agree": 3, "disagree": 0}, "mean_difference": -0.0467, "mean_absolute_difference_as_percent_of_the_mean_size": 2.4, "mean_absolute_difference_in_changes_between_members_as_percent_of_their_mean_size": 3.4}, "r²SCAN-D4 against ωB97M-V": {"on_each_member's_sign": {"agree": 3, "disagree": 0}, "on_each_pair's_order": {"agree": 3, "disagree": 0}, "mean_difference": -0.15, "mean_absolute_difference_as_percent_of_the_mean_size": 7.6, "mean_absolute_difference_in_changes_between_members_as_percent_of_their_mean_size": 5.1}, "B2GP-PLYP-D3(BJ) against ωB97M-V": {"on_each_member's_sign": {"agree": 3, "disagree": 0}, "on_each_pair's_order": {"agree": 3, "disagree": 0}, "mean_difference": 0.0, "mean_absolute_difference_as_percent_of_the_mean_size": 0.3, "mean_absolute_difference_in_changes_between_members_as_percent_of_their_mean_size": 1.7}, "CCSD(T) against ωB97M-V": {"on_each_member's_sign": {"agree": 3, "disagree": 0}, "on_each_pair's_order": {"agree": 3, "disagree": 0}, "mean_difference": -0.0633, "mean_absolute_difference_as_percent_of_the_mean_size": 3.2, "mean_absolute_difference_in_changes_between_members_as_percent_of_their_mean_size": 0.9}}}]}